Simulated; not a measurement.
{"formula": "CuWO3F2", "space_group": "P2_1/m", "property": "effective masses", "method": {"name": "r²SCAN without spin–orbit coupling or phonons, as the bare bands' conductivity masses, averaged over each edge's carriers at 300 K", "program": "The DFT code and BoltzTraP2 26.3.1"}, "notes": ["A carrier's mass is the harmonic mean over directions.", "The distance to the next band is the least at one k-point, among the states within 0.1 eV of the edge.", "The moments are held in their order, which a real crystal may have lost at 300 K. Another order, even of nearly the same energy, can halve or double a heavy mass.", "Values are capped at 50 mₑ. A heavier mass is only rough, and the interpolation's noise can make it far too light.", "The remaining notes are on the crystal's structure and ground state.", "r²SCAN can choose the wrong magnetic order, or give one to a crystal that really has none."], "caution": "Some of these results are doubtful; see the notes after them.", "values": {"electron_mass_mₑ": 20, "electron_masses_by_direction_mₑ": {"along b": 12, "at 3° from a": 19, "at 3° from the normal to the ab plane": "over 50"}, "electron_density_of_states_mass_mₑ": 17, "effective_density_of_conduction_states_at_300_K_per_cm3": 1.7e+21, "distance_to_the_next_conduction_band_of_its_spin_eV": 0.0, "hole_mass_mₑ": 13, "hole_masses_by_direction_mₑ": {"along a": 5.9, "along b": 17, "normal to the ab plane": "over 50"}, "hole_density_of_states_mass_mₑ": 10, "effective_density_of_valence_states_at_300_K_per_cm3": 8.4e+20, "distance_to_the_next_valence_band_of_its_spin_eV": 0.0}, "structure": {"cell": {"a": 3.69, "b": 9.606, "c": 5.219, "beta": 106.03}, "sites": [["Cu", "2a", 0, 0, 0], ["W", "2e", 0.2136, 0.25, 0.5305], ["O", "2e", 0.7441, 0.25, 0.6144], ["O", "4f", 0.1244, 0.1094, 0.3081], ["F", "4f", 0.3414, 0.1105, 0.8558]], "relaxed_in": "r²SCAN", "starting_structure": "a calculated one from the Materials Project"}, "ground_state": {"method": "r²SCAN", "program": "dft", "energy_above_hull_meV_per_atom": 0, "magnetic_order": "antiferromagnetic"}, "notes_on_the_results": {"notes": ["Electrons: 11.5 mₑ along b, 19.3 at 3° from a and 130 at 3° from the normal to the ab plane, with a harmonic mean of 20.4. Their density-of-states mass, with all bands and valleys, is 16.7 mₑ. At the edge's own wavevector, the next band of its spin lies 0.09 eV higher. Among the states within 0.1 eV of the edge, that vertical distance falls to zero.", "Holes: 5.93 mₑ along a, 17.2 along b and 130 normal to the ab plane, with a harmonic mean of 12.8. Their density-of-states mass, with all bands and valleys, is 10.4 mₑ. At the edge's own wavevector, the next band of its spin lies 0.03 eV lower. Among the states within 0.1 eV of the edge, that vertical distance falls to zero.", "The gap of these bands, 1.91 eV, is well under HSE06's, 4.42, but HSE06 can overstate the gaps of such compounds, so either may be the nearer.", "The magnetic cell is twice as large as the crystal's primitive cell. That folds the bands, so the next band can be the same one, brought from another wavevector.", "The remaining notes are on the crystal's structure and ground state.", "Without a U, the gap in r²SCAN of a compound with moments on an open d shell can be several times too narrow."], "on_the_method": {"known_error": "We have no test on magnets or on bands as narrow as its electrons' and holes', whose masses depend strongly on the functional, and whose real carriers often hop as small polarons."}}, "run_times": {"this_property": ["r²SCAN single point with band energies, 6 runs (28 atoms, 108 k-points, spin-polarised): from 66 s (bands at 1 k-point) to 2.8 min (bands at 268 k-points) on 16 vCPUs, summing to 9.4 min.", "BoltzTraP2, band interpolation and Boltzmann transport (28 atoms, 20 bands, 309 irreducible k-points): 7 s on 4 vCPUs (AMD EPYC).", "Together these used 2.5 vCPU-hours."]}}